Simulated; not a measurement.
{"formula": "AuSn4", "space_group": "Ccce", "property": "dilute substitutional solute", "of": {"solute": "Al"}, "method": {"name": "r²SCAN supercell, relaxed in a fixed cell and corrected for its strain", "program": "dft", "known_error": "In pure non-magnetic metals, plain r²SCAN missed 22 measured heats of solution by 0.13 eV on average and up to 0.5, 32 changes of volume by 0.6 Å³ and up to 3.8, with transition metals' the worst, and 18 bindings with a vacancy by 0.07 eV and up to 0.2, and all three heats at saturation were 0.3 to 0.7 eV too high; no compound was checked."}, "notes": ["One atom of Al took the place of one of Sn or Au in a supercell of 60 atoms that repeats every 11.9 Å, and the atoms were relaxed in the fixed cell. Each of two unlike sites was calculated.", "The values leave out spin–orbit coupling.", "The remaining notes are on the crystal's structure and ground state.", "r²SCAN puts grey tin, the reference for Sn, about 0.1 eV per atom too far below white tin, the metal (against the real difference in Mehl et al., arXiv:2010.07168). So a metal's formation energy can be about 0.1 eV too high for each Sn atom, as our fit to measured intermetallics also finds, with a wide scatter. That changes its energy above the hull only where elemental Sn is a competing phase."], "structure": {"origin_choice": 2, "cell": {"a": 6.577, "b": 11.854, "c": 6.538}, "sites": [["Au", "4a", 0, 0.25, 0.25], ["Sn", "16i", 0.1647, 0.1194, 0.5852]], "relaxed_in": "r²SCAN", "starting_structure": "a calculated one from the Materials Project"}, "values": {"replaces": "Sn", "heat_of_solution_from_its_element_eV": -0.01, "chemical_potential_of_the_replaced_atom_for_that_heat_from_its_element_eV": 0.0, "heat_of_solution_at_saturation_eV": 0.57, "change_of_volume_Å3_per_solute_atom": -8.9}, "ground_state": {"method": "r²SCAN", "program": "dft", "energy_above_hull_meV_per_atom": 85, "magnetic_order": "none"}, "notes_on_the_results": {"notes": ["Its heat of solution on Sn is −0.01 eV, counted from fcc Al (space group Fm-3m). By these energies the host lies above a mixture of other phases, and so can't grow in equilibrium. The conditions that those would set stand in for its growth, with a chemical potential, counted from the element at 0 K, of 0.00 eV for Sn. The heat would be 0.54 eV on Au. At saturation the heat on Sn is 0.57 eV, with chemical potentials, counted from the elements at 0 K, of −0.58 eV for Al and 0.00 eV for Sn, in equilibrium with elemental Sn, solid Au₂Sn₃ from our own calculations and solid AuAl₂ from the Materials Project. That heat depends on how stable solid Au₂Sn₃ really is, for which only a predicted structure was used. The higher the heat at saturation, the less dissolves. The host lies 85 meV per atom above its competing phases of other formulas, and is taken as level with them for the chemical potentials, which is a convention: setting them by the host and some of those phases could move a heat by many times that much.", "With the Al on Sn, relaxing moves the nearest atoms: 2 Au by 0.12 Å inwards on average; 6 Sn by 0.01 to 0.26 Å inwards. The Al ends 0.24 Å off the site, and as nearest neighbours has 2 Au at 2.65 Å and 7 Sn at 2.93 to 3.51 Å. By the cell's stress and the host's bulk modulus, each atom of Al would shrink the crystal by 8.9 Å³, or 35% of a mean atom's volume. This state has no moments, and no run started with one on the solute.", "On Au the Al would change the volume by +2.4 Å³, and has 8 Sn at 2.92 Å.", "No site between the atoms was calculated. Each cell was relaxed again after the Al had been pushed 0.3 Å off its place, so that no symmetry could hold it. That gained no more than 0.02 eV. A lower form may still have been missed. Zero-point motion and the entropy of vibrations are left out."]}, "run_times": {"this_property": ["Choice of a supercell: 2 s on 16 vCPUs (AMD EPYC).", "r²SCAN single point, 5 runs: from 15 s (10 atoms, 750 k-points) to 7.3 min (60 atoms, 5×5×5 k-mesh) on 16 vCPUs (AMD EPYC), summing to 11 min.", "r²SCAN relaxation in a fixed cell, 6 runs (60 atoms, 16 k-points): from 72 s (4 steps) to 2.4 min (5 steps) on 16 vCPUs (AMD EPYC), summing to 11 min.", "Together these used 6.0 vCPU-hours.", "Its runs, timed or not, include those on the perfect crystal, but not any shared ones behind its elements' energies and its competing phases."]}}